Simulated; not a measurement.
{"formula": "WN2", "space_group": "Fd-3m", "property": "spin–orbit splittings at the band edges", "method": {"name": "r²SCAN with spin–orbit coupling", "program": "dft", "known_error": "In our tests on 11 semiconductors with no atom heavier than tellurium, r²SCAN's split-off energies were typically 5% under the measured ones (in Carrier and Wei, arXiv:cond-mat/0403409), while its gaps are usually too narrow, and its spin splittings have had only one test against measurement (Sakano et al., arXiv:1205.3005)."}, "notes": ["The bands, and so the gap, were made self-consistent with spin–orbit coupling, with no atom moved.", "The crystal has an inversion, which with time reversal keeps every level twofold, so no band's spins are split.", "Coordinates of k are in the reciprocal axes of the conventional cell."], "caution": "The crystal's structure or ground state is in some doubt; see the notes after the results.", "values": {"r²SCAN_gap_without_the_coupling_eV": 0.96, "r²SCAN_gap_with_the_coupling_eV": 0.91, "valence_top_at": "near k = (0.42, 0.42, 0.42)", "conduction_bottom_at": "Γ", "valence_spin_splitting_meV": 0, "valence_spin_splitting_coefficient_α_eV_Å": 0, "conduction_spin_splitting_meV": 0, "conduction_spin_splitting_coefficient_α_eV_Å": 0}, "structure": {"origin_choice": 2, "cell": {"a": 8.504}, "sites": [["W", "8a", 0.125, 0.125, 0.125], ["N", "16c", 0, 0, 0]], "relaxed_in": "r²SCAN", "starting_structure": "a calculated one from the Materials Project"}, "ground_state": {"method": "r²SCAN", "program": "dft", "energy_above_hull_meV_per_atom": 166, "magnetic_order": "none"}, "notes_on_the_results": {"notes": ["Without the coupling, neither edge is a threefold level that lies clear of the other bands, so no split-off energy is given.", "The remaining notes are on the crystal's structure and ground state.", "The crystal's relaxation began in space group Pna2_1 with 12 atoms in the primitive cell, and ended within 0.03 Å of the higher symmetry of space group Fd-3m.", "Another structure of this formula, one from the Materials Project in space group P6_3/mmc, lies 59 meV per atom below the crystal.", "At its size, the gap in r²SCAN is typically 20 to 40% too narrow, by our tests, and can be under half the real one."]}, "run_times": {"this_property": ["r²SCAN+SOC single point with band energies (6 atoms, 5×5×5 k-mesh, with a search for the band edges over many further k-points): 8 s on 16 vCPUs (AMD EPYC)."]}}